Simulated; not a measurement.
{"formula": "AuCl", "space_group": "I4_1/amd", "property": "point defect", "of": {"defect": "Cl vacancy"}, "method": {"name": "r²SCAN+rVV10 supercell at one k-point, searched from several starting structures in PBEsol, corrected for its size, and set against HSE06's band edges", "program": "VASP 6.6.1, with our DFT code for the band edges and the permittivity, and pydefect 0.10.1 for the correction", "known_error": "Seven anion vacancies' levels were 0.6 eV from measured ones on average; formation energies were 0.5 eV off for Schottky and Frenkel pairs, nearly all in halides, and a like calculation of neutral oxygen vacancies was 0.8 eV off."}, "notes": ["Charges from +1 to −1 were calculated, in a supercell of 48 atoms whose images lie 10.9 Å apart. There, at one mean-value k-point, away from Γ, VASP relaxed seven defect structures with PBEsol, and then, with r²SCAN+rVV10, the best at each charge that the defect held. A relaxation stops, often at its first step in the second functional, once it is predicted to gain under 4 meV more in the first or 8 meV in the second, and that gain is counted. One that runs out of steps may have up to 50 meV left. The size correction (after Kumagai and Oba) uses a static permittivity of 5.6 to 5.7 by axis.", "The remaining notes are on the crystal's structure and ground state.", "In our tests on compounds of Rh, Ir, Pd, Pt or Au with oxygen or a halogen, the gap in r²SCAN+rVV10 was typically 30 to 50% narrower than HSE06's, which may itself be too wide.", "With spin–orbit coupling a gap in r²SCAN+rVV10 is usually too narrow, so it needn't be nearer the real one than the gap without."], "caution": "Some of these results are doubtful; see the notes after them.", "values": {"host_band_gap_eV": 2.15, "stable_charges": [1, 0, -1], "transition_levels": [{"charges": "+1/0", "above_valence_band_eV": 0.15, "below_conduction_band_eV": 2.0}, {"charges": "0/-1", "above_valence_band_eV": 0.98, "below_conduction_band_eV": 1.17}], "formation_energy_with_fermi_level_at_valence_band_top_eV": {"+1": 1.7, "0": 1.84, "-1": 2.83}, "formation_energy_with_fermi_level_in_mid_gap_eV": 1.75, "growth_for_these_energies": {"chemical_potentials_from_elements_at_0_K_eV": {"Cl": -0.63}, "in_equilibrium_with": ["the phases into which the crystal would decompose, in its place", "elemental Au", "solid AuCl₂ from the Materials Project"]}, "unpaired_electrons": {"+1": 0, "0": 1, "-1": 0}}, "structure": {"origin_choice": 2, "cell": {"a": 6.723, "c": 8.588}, "sites": [["Au", "8c", 0, 0, 0], ["Cl", "8e", 0, 0.25, 0.1844]], "relaxed_in": "r²SCAN+rVV10", "starting_structure": "a calculated one from the Materials Project"}, "ground_state": {"method": "r²SCAN+rVV10", "program": "our DFT code", "energy_above_hull_meV_per_atom": 9, "magnetic_order": "none"}, "notes_on_the_results": {"notes": ["Aligned by the mean electrostatic potential, HSE06's valence-band top lies 0.41 eV below r²SCAN+rVV10's, and its conduction-band bottom 0.01 eV below r²SCAN+rVV10's, whose gap is 1.75 eV with the supercell's settings. These values leave out spin–orbit coupling, which narrows the ground state's gap by 0.36 eV. Unless it is said below, a deep level stays put while those edges move, so its depth changes by that edge's shift.", "At a charge of +1, its 2 nearest Au (at first 2.31 Å away) move about 0.2 Å inwards. At a charge of 0, with one unpaired electron and 55% of the atoms' spin on four Au, its 2 nearest Au (at first 2.31 Å away) move about 0.15 Å inwards. At a charge of −1, its 2 nearest Au (at first 2.31 Å away) move about 0.35 Å inwards.", "By these energies the crystal can't form from Cl₂ at 1000 K and 1 bar (−1.20 eV for Cl), so, of the growths that its competing phases allow, the one that needs the least of that gas is taken, whether or not it is the best. These energies put the crystal 9 meV per atom above its competing phases of other formulas, which is within the functional's error, so it is taken as level with them, which narrows the chemical potentials' range or fixes them.", "The following capture's numbers are only for information, and aren't settled, since its level may in truth be shallow. At a charge of 0 the defect can capture an electron from the conduction-band bottom, which frees 1.17 eV. The atoms then move, by 7.4 amu^½ Å in mass-weighted distance, and give 0.17 eV to phonons, so the emission peaks at 1.00 eV. Of that relaxation, 0.02 eV is the correction for the cell's size, mostly for the ions' polarisation beyond it. The motion and its forces are only those within the cell. By the forces that set off that motion, the phonons' mean energy is 14 meV, and so the Huang–Rhys factor is 12. That makes the band 0.11 eV wide at half its height in the cold, and 0.22 eV at 300 K. The two states' parabolas cross 1.5 eV up, which is the classical barrier to capture without light. Any error in HSE06's gap passes into these energies.", "These further numbers aren't settled. At a charge of 0 the search for a trapped hole found one that is bound by 1.03 eV, but only 16% of it lies on its leading atom. The distortion that traps the hole costs 0.10 eV, so that its light would peak at 1.02 eV.", "The level (+1/0) lies inside r²SCAN's own valence band, and would leave the gap if it moved with that edge to HSE06's. The depth of the level (0/−1) is nearly all the valence-band top's move to HSE06's and the size correction, so it may in truth be shallow."]}, "run_times": {"this_property": ["Our DFT code, r²SCAN single point, 2 runs (8 atoms): 6 s (75 k-points) and 8 s (192 k-points) on 4 vCPUs (AMD EPYC).", "Our DFT code, r²SCAN single point with band energies, 2 runs (8 atoms, 75 k-points): 6 s (bands at 3 k-points) and 9 s (bands at 59 k-points) on 4 vCPUs (AMD EPYC).", "Our DFT code, HSE06 single point with band energies (8 atoms, 75 k-points, bands at 1 k-point): 33 s on 16 vCPUs (AMD EPYC).", "Our DFT code, r²SCAN single point with band energies (8 atoms, 5×5×5 k-mesh, bands at 4 k-points): 6 s on 4 vCPUs (AMD EPYC).", "Our DFT code, r²SCAN DFPT Γ-point phonons, permittivity and Born charges with their ground state (8 atoms, 72 k-points, 6×6×6 k-mesh for the density and further k-points of its own for the field's response): 42 s on 16 vCPUs (AMD EPYC).", "pydefect, finite-size charge corrections, 12 runs: 2 to 3 s each on 4 vCPUs (AMD EPYC), summing to 32 s.", "Its runs, timed or not, include those on the perfect crystal, and any on an element, but not those behind its hull of competing phases."]}}